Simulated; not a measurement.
{"formula": "MgHgS2", "space_group": "Pmc2_1", "property": "orbital make-up of the electronic states", "method": {"name": "r²SCAN, with Löwdin's projections of the states", "program": "our DFT code", "known_error": "In our tests on 61 crystals, our DFT code and VASP agreed within 0.05 eV on a centre and 1 point on a share nine times in ten, but another choice of orbitals often changes a share by 10 to 60% of itself, and typically moves a centre by 0.1 eV, or by 0.3 for an early metal's d and 0.7 for a metal's p."}, "notes": ["Our DFT code projects the states on free atoms' orbitals, made orthogonal by Löwdin's method, and our own script averages over energy, so counts and shares are approximate.", "A shell's centre is the mean energy of the middle 80% of its filled states, over all its element's atoms, and its marks are the means around their 10% and 90% points. Its count includes its share of the bonds, so a formally empty shell has one too.", "Energies are from the valence-band top, and states are counted down to −17 eV. A shell may have gaps between its marks, so its centre is a mean and needn't be a level. Weight in a distant band can pull a mark far out, and the centre too.", "The shares of the highest filled and the lowest empty state are means over any states that are degenerate with them. Those within 0.3 eV can differ, since a flatter band nearby can outweigh that state.", "These states are calculated without spin–orbit coupling, which would split Hg 5d.", "The remaining notes are on the crystal's structure and ground state.", "The gap in r²SCAN is typically 20 to 30% too narrow, by our tests."], "caution": "Some of these results are doubtful; see the notes after them.", "values": {"filled_shells": {"Hg 5d": {"electrons_per_atom": 10.0, "centre_eV": -5.92, "lower_mark_eV": -6.3, "upper_mark_eV": -4.3}, "S 3p": {"electrons_per_atom": 5.3, "centre_eV": -1.96, "lower_mark_eV": -4.8, "upper_mark_eV": -0.6}}, "shares_within_0.3_eV_of_the_valence_band_top_percent": {"S 3p": 88, "Hg 5d": 10, "the rest": 2}, "shares_within_0.3_eV_of_the_conduction_band_bottom_percent": {"S 3p": 20, "the rest": 80}, "shares_of_the_highest_filled_state_percent": {"S 3p": 88, "Hg 5d": 10, "the rest": 2}, "shares_of_the_lowest_empty_state_percent": {"S 3p": 13, "the rest": 87}}, "structure": {"cell": {"a": 4.113, "b": 7.057, "c": 6.689}, "sites": [["Mg", "2a", 0, 0.1691, 0], ["Hg", "2b", 0.5, 0.3271, 0.4958], ["S", "2a", 0, 0.1538, 0.6341], ["S", "2b", 0.5, 0.3259, 0.1121]], "relaxed_in": "r²SCAN", "starting_structure": "a calculated one from the Alexandria database"}, "ground_state": {"method": "r²SCAN", "program": "our DFT code", "energy_above_hull_meV_per_atom": 35, "magnetic_order": "none"}, "notes_on_the_results": {"notes": ["The rest of the states lies in shells that aren't named, such as most elements' outer s, or in no orbital, as between the atoms. At the conduction-band bottom it is so large that the named shells are a poor description. Most metals' empty p shells aren't projected on, so their neighbours' counts and shares take in part of that weight."]}, "run_times": {"this_property": ["Our DFT code, r²SCAN single point with density of states (8 atoms, 96 k-points, 1,008-point k-mesh for the density of states): 21 s on 16 vCPUs (AMD EPYC)."]}}